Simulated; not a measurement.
{"formula": "CaFeZnP", "space_group": "P4/nmm", "property": "electric field gradients and quadrupole couplings", "method": {"name": "r²SCAN", "program": "dft", "known_error": "In our tests on 74 crystals, none a known magnet or with a U, 83 quadrupole couplings lay typically 10% from the measured ones, but small ones can be far off, and in four salts with nearly degenerate d orbitals Fe's Mössbauer splittings were mostly 1.6 to 3 times too large."}, "notes": ["The gradients are for atoms at rest. Vzz is the tensor's principal value of largest size. A coupling is the size of eQVzz/h, for the isotope's tabulated quadrupole moment Q (Stone, IAEA, INDC(NDS)-0833, 2021).", "The gradients are those of the magnetic state, whose order, uneven filling of the orbitals or slight distortion can give a site a gradient or an asymmetry that the structure's symmetry forbids. Where it makes a site's atoms differ, the largest is given. An NQR line leaves out the hyperfine field of that order, which would split it.", "The remaining notes are on the crystal's structure and ground state.", "r²SCAN puts the magnetic metals Cr, Fe and Co too low in energy beside many of their compounds, so one that has been made can seem unstable, most of all where that element is among its competing phases.", "In square sheets of Fe in tetrahedra, r²SCAN gives moments that are too large, and often a gap. Real crystals with such sheets are mostly metals, with smaller moments or, as in FeSe and LiFeAs, no magnetic order.", "r²SCAN can give a metal moments that are too large, or that the real one lacks, and can choose the wrong order."], "caution": "Some of these results are doubtful; see the notes after them.", "values": {"sites": {"Ca": {"Vzz_1e21_V_per_m2": -1.95, "asymmetry": 0.17, "isotope": "43Ca", "quadrupole_coupling_size_MHz": 1.92, "highest_NQR_line_MHz": 0.411}, "Fe": {"Vzz_1e21_V_per_m2": 1.13, "asymmetry": 0.63}, "Zn": {"Vzz_1e21_V_per_m2": 1.92, "asymmetry": 0.78, "Vzz_axis": "along c", "isotope": "67Zn", "quadrupole_coupling_size_MHz": 5.65, "highest_NQR_line_MHz": 1.55}, "P": {"Vzz_1e21_V_per_m2": 1.09, "asymmetry": 0.07}}}, "structure": {"origin_choice": 2, "cell": {"a": 3.725, "c": 10.863}, "sites": [["Ca", "2c", 0.25, 0.25, 0.2467], ["Fe", "2a", 0.75, 0.25, 0], ["Zn", "2b", 0.75, 0.25, 0.5], ["P", "2c", 0.25, 0.25, 0.8778]], "relaxed_in": "r²SCAN", "starting_structure": "a calculated one from the Alexandria database"}, "ground_state": {"method": "r²SCAN", "program": "dft", "energy_above_hull_meV_per_atom": 192, "magnetic_order": "antiferromagnetic"}, "notes_on_the_results": {"notes": ["At Zn, a coarser mesh of k-points changes the gradient by 20%.", "At Ca, Fe and P, a coarser mesh of k-points may change the gradient by up to a quarter, or by 0.04 × 10²¹ V/m² where it is small.", "The remaining notes are on the crystal's structure and ground state.", "In its magnetic order, a distortion strains the crystal by up to 1.2%, which is averaged out in the structure that is given."]}, "run_times": {"this_property": ["r²SCAN single point with electric field gradients, 2 runs (16 atoms, spin-polarised): 14 s (294 k-points) and 50 s (576 k-points) on 16 vCPUs (AMD EPYC)."]}}